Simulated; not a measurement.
{"formula": "Cs3Tb2DyS6", "space_group": "C2/m", "property": "point defect", "of": {"defect": "V on Dy's site"}, "method": {"name": "DD-RSH-CAM supercell at one k-point, with the atoms held where r²SCAN+rVV10 left them after a search in PBEsol, and corrected for its size", "program": "VASP 6.6.1, with our DFT code for the band gap and the permittivities, and pydefect 0.10.1 for the correction", "known_error": "Only four levels of V to Ni in semiconductors were checked, which were 0.5 eV from measured ones on average and up to 1.2."}, "notes": ["Charges from +2 to −2 were calculated, in a supercell of 48 atoms whose images lie 11.7 Å apart. There, at one mean-value k-point, away from Γ, VASP relaxed 26 defect structures with PBEsol, and then, with r²SCAN+rVV10, the best at each charge that the defect held. A relaxation stops, often at its first step in the second functional, once it is predicted to gain under 4 meV more in the first or 8 meV in the second, and that gain is counted. One that runs out of steps may have up to 50 meV left. The size correction (after Kumagai and Oba) uses a static permittivity of 8.8 to 13.4 by axis.", "Where V has a partly filled d or f shell, its levels are less sure, since its structures and spins come from semilocal functionals, and a hybrid too can misplace such a shell.", "Only the nearest neighbours are listed, so longer bonds may be left out.", "The remaining notes are on the crystal's structure and ground state.", "Tb and Dy are calculated as trivalent, with their 4f electrons held in the core, so those moments and levels are left out. Their PAW files are pslibrary's, regenerated with an added f projector that was set by agreement with VASP.", "The gap in r²SCAN+rVV10 is usually too narrow, but the 4f levels that are left out, above all Pr's and Tb's, can really lie inside a wide gap, and make the real one narrower still."], "values": {"host_band_gap_eV": 3.68, "stable_charges": [1, 0, -1], "transition_levels": [{"charges": "+1/0", "above_valence_band_eV": 0.22, "below_conduction_band_eV": 3.47}, {"charges": "0/-1", "above_valence_band_eV": 2.41, "below_conduction_band_eV": 1.28}]}, "structure": {"cell": {"a": 7.043, "b": 12.2, "c": 8.36, "beta": 106.31}, "sites": [["Cs", "2a", 0, 0, 0], ["Cs", "4g", 0, 0.3331, 0], ["Tb", "4h", 0, 0.1666, 0.5], ["Dy", "2d", 0, 0.5, 0.5], ["S", "4i", 0.2291, 0, 0.6835], ["S", "8j", 0.2271, 0.334, 0.6833]], "relaxed_in": "r²SCAN+rVV10", "starting_structure": "a calculated one from the Alexandria database"}, "ground_state": {"method": "r²SCAN+rVV10", "program": "our DFT code", "energy_above_hull_meV_per_atom": 3, "magnetic_order_without_4f_moments": "none"}, "notes_on_the_results": {"notes": ["VASP then ran DD-RSH-CAM on four of the defect's structures and on the perfect cell, with the atoms held. Those are the states that were stable in r²SCAN or might become so, with any other spin that lay lowest in PBEsol but that neither of the two could hold, and the hybrid hasn't tested any other charge. The valence-band top is the perfect cell's highest level, moved by r²SCAN's step from its k-point to the true top, and the gap of 3.7 eV is DD-RSH-CAM's by our DFT code. The 4f electrons of Tb and Dy are held in the core, so any band edge, level or trapping that they would bring is left out. DD-RSH-CAM's share of exact exchange falls from 100% at short range to 21% at long range, which is the inverse of the crystal's electronic permittivity, and is half way between at 0.4 Å.", "As the Fermi level rises through the gap, the defect's charge goes from +1 to 0, then −1. (+1/0) lies 0.22 eV above the valence-band top and 3.47 eV below the conduction-band bottom. (0/−1) lies 2.41 eV above the valence-band top and 1.28 eV below the conduction-band bottom.", "Counting from the valence-band top, the study from r²SCAN+rVV10's energies, in HSE06's gap of 3.0 eV, has (+2/+1) at 0.32 eV; (+1/0) at 0.87 eV; (0/−1) at 1.97 eV. That puts (+2/+1) 2.68 eV, (+1/0) 2.13 eV and (0/−1) 1.02 eV below HSE06's conduction-band bottom.", "At a charge of +1, with one unpaired electron and 81% of the atoms' spin on one V, it has 6 S at 2.44 to 2.53 Å, where Dy had 6 S at 2.76 Å. At a charge of 0, with two unpaired electrons and 95% of the atoms' spin on one V, it has 6 S at 2.58 Å, where Dy had 6 S at 2.76 Å. At a charge of −1, with three unpaired electrons and 98% of the atoms' spin on one V, it has 6 S at 2.68 Å, where Dy had 6 S at 2.76 Å."]}, "run_times": {"this_property": ["Our DFT code, r²SCAN DFPT permittivity and Born charges with their ground state (12 atoms, 48 k-points, 4×4×4 k-mesh for the field's response in a reduced basis, 288-point k-mesh for the sum of the electric susceptibility): 69 s on 16 vCPUs (AMD EPYC).", "Our DFT code, RPA@r²SCAN dielectric matrix at one q-point with its ground state (12 atoms, 3 k-points, 1,438 empty bands, 150 eV screening cutoff): 53 s on 16 vCPUs (Intel Xeon).", "Our DFT code, DD-RSH-CAM single point (12 atoms, 30 k-points): 76 s on 16 vCPUs (Intel Xeon).", "Our DFT code, DD-RSH-CAM's screened stand-in single point with band energies (12 atoms, 30 k-points, bands at 3 k-points): 4.0 min on 16 vCPUs (Intel Xeon).", "Our DFT code, r²SCAN single point, 2 runs (12 atoms): 14 s (30 k-points) and 31 s (108 k-points) on 4 vCPUs (Intel Xeon).", "Our DFT code, r²SCAN single point with band energies, 2 runs (12 atoms, 30 k-points): 10 s (bands at 51 k-points) and 17 s (bands at 77 k-points) on 16 vCPUs (Intel Xeon).", "Our DFT code, r²SCAN single point with band energies, 2 runs (12 atoms): 23 s (4×4×4 k-mesh, bands at 4 k-points) and 28 s (30 k-points, bands at 36 k-points) on 4 vCPUs (Intel Xeon).", "Our DFT code, HSE06 single point with band energies (12 atoms, 30 k-points, bands at 3 k-points): 3.1 min on 16 vCPUs (Intel Xeon).", "Our DFT code, r²SCAN DFPT Γ-point phonons, permittivity and Born charges with their ground state (12 atoms, 48 k-points, 4×4×4 k-mesh for the field's response in a reduced basis, 288-point k-mesh for the sum of the electric susceptibility): 9.8 min on 16 vCPUs (Intel Xeon).", "pydefect, finite-size charge corrections, 29 runs: 1 to 3 s each on 4 vCPUs (AMD EPYC), summing to 49 s.", "Its runs, timed or not, include those on the perfect crystal, and the semilocal search for the defect's structures."]}}